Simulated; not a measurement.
{"formula": "C14H15BrO", "space_group": "P2_1", "property": "effective masses", "method": {"name": "r²SCAN+rVV10 without spin–orbit coupling or phonons, as the bare bands' conductivity masses, averaged over each edge's carriers at 300 K", "program": "The DFT code and BoltzTraP2 26.3.1"}, "notes": ["A carrier's mass is the harmonic mean over directions.", "The distance to the next band is the least at one k-point, among the states within 0.1 eV of the edge.", "A density-of-states mass gives the effective density of states at 300 K, and can lie under the conductivity mass where a band isn't parabolic.", "Values are capped at 50 mₑ. A heavier mass is only rough, and the interpolation's noise can make it far too light.", "Coordinates of k are in the reciprocal axes of the conventional cell.", "The remaining notes are on the crystal's structure and ground state.", "In a crystal of molecules, the gap in r²SCAN+rVV10 was typically 35 to 45% narrower than by G₀W₀ in our tests."], "caution": "Some of these results are doubtful; see the notes after them.", "structure": {"cell": {"a": 6.111, "b": 7.554, "c": 12.719, "beta": 98.12}, "sites": [["C", "2a", 0.0012, 0, 0.3976], ["C", "2a", 0.0534, 0.0098, 0.5076], ["C", "2a", 0.1006, 0.918, 0.2143], ["C", "2a", 0.1404, 0.254, 0.1865], ["C", "2a", 0.1494, 0.423, 0.8255], ["C", "2a", 0.1491, 0.9282, 0.335], ["C", "2a", 0.1862, 0.7434, 0.1796], ["C", "2a", 0.2255, 0.0704, 0.1658], ["C", "2a", 0.2252, 0.0413, 0.0471], ["C", "2a", 0.2556, 0.945, 0.5556], ["C", "2a", 0.2918, 0.7207, 0.0949], ["C", "2a", 0.3193, 0.866, 0.0221], ["C", "2a", 0.3531, 0.8672, 0.3861], ["C", "2a", 0.4074, 0.8736, 0.4958], ["H", "2a", 0.063, 0.5671, 0.4452], ["H", "2a", 0.0297, 0.7727, 0.8512], ["H", "2a", 0.0561, 0.0471, 0.0046], ["H", "2a", 0.1579, 0.5503, 0.6385], ["H", "2a", 0.1462, 0.2801, 0.2713], ["H", "2a", 0.1555, 0.6289, 0.2274], ["H", "2a", 0.1806, 0.4065, 0.9115], ["H", "2a", 0.2225, 0.5487, 0.8066], ["H", "2a", 0.2338, 0.3155, 0.7901], ["H", "2a", 0.2444, 0.3516, 0.1543], ["H", "2a", 0.3188, 0.1456, 0.0143], ["H", "2a", 0.3539, 0.5917, 0.0753], ["H", "2a", 0.3979, 0.062, 0.2039], ["H", "2a", 0.4719, 0.8109, 0.3395], ["H", "2a", 0.4354, 0.3225, 0.4661], ["O", "2a", 0.4073, 0.8431, 0.9419], ["Br", "2a", 0.3245, 0.9482, 0.706]], "relaxed_in": "r²SCAN+rVV10", "starting_structure": "a measured one from the Crystallography Open Database"}, "values": {"electron_mass_mₑ": 9.6, "electron_masses_by_direction_mₑ": {"at 20° from [10−1]": 5.5, "at 19° from [101]": 8.9, "along b": "over 50"}, "electron_density_of_states_mass_mₑ": 8.7, "effective_density_of_conduction_states_at_300_K_per_cm3": 6.4e+20, "conduction_bottom_at": "Γ", "distance_to_the_next_conduction_band_eV": 0.0, "hole_mass_mₑ": 12, "hole_masses_by_direction_mₑ": {"along b": 4.5, "along a": 38, "normal to the ab plane": "over 50"}, "hole_density_of_states_mass_mₑ": 8.7, "effective_density_of_valence_states_at_300_K_per_cm3": 6.4e+20, "valence_top_at": "zone-boundary point k = (0.5, 0, −0.5)", "distance_to_the_next_valence_band_eV": 0.08}, "ground_state": {"method": "r²SCAN+rVV10", "program": "dft", "energy_above_hull_meV_per_atom": 161, "magnetic_order": "none"}, "notes_on_the_results": {"notes": ["Electrons, whose edge lies at Γ: 5.47 mₑ at 20° from [10−1], 8.92 at 19° from [101] and 59 along b, with a harmonic mean of 9.62. Their density-of-states mass, with all bands and valleys, is 8.67 mₑ. At the edge's own wavevector, the next band lies 0.05 eV higher. Among the states within 0.1 eV of the edge, that vertical distance falls to zero.", "Holes, whose edge lies at the zone-boundary point k = (0.5, 0, −0.5): 4.46 mₑ along b, 37.7 along a and 220 normal to the ab plane, with a harmonic mean of 11.7. Their density-of-states mass, with all bands and valleys, is 8.71 mₑ. At the edge's own wavevector, the next band lies 0.28 eV lower. Among the states within 0.1 eV of the edge, that vertical distance falls to about 0.08 eV.", "HSE06 puts the valence top at Γ, so the holes' masses may differ from these.", "The remaining notes are on the crystal's structure and ground state.", "Its volume ends 5% smaller than in the measured structure from which it began. The calculation leaves out thermal and zero-point expansion."], "on_the_method": {"known_error": "We have no test on crystals of molecules or on bands as narrow as its electrons' and holes', whose masses depend strongly on the functional, and whose real carriers often hop as small polarons."}}, "run_times": {"this_property": ["r²SCAN+rVV10 single point with band energies, 6 runs (62 atoms, 16 k-points): from 11 s (bands at 1 k-point) to 2.7 min (bands at 320 k-points) on 16 vCPUs (AMD EPYC), summing to 8.3 min.", "BoltzTraP2, band interpolation and Boltzmann transport (62 atoms, 6 bands, 395 irreducible k-points): 3 s on 4 vCPUs (AMD EPYC).", "Together these used 2.2 vCPU-hours."]}}